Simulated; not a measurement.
{"title": "The resistivity that dilute Cl adds to TiSi2", "method": "Plane-wave PAW DFT in our DFT code, at 570 eV with a Fermi–Dirac smearing of 0.1 eV. In a small cell of 96 sites, r²SCAN relaxed each defect from one or more shaken starts with no symmetry, and the lowest end was searched for lower electronic and magnetic states in each functional but LAK, which is run without spin, and only where r²SCAN finds no moment. A moment that gains under 0.01 eV is dropped. That form, and up to two within 0.2 eV of it, were then relaxed with their symmetry held in a large cell of 192 sites at the crystal's own lattice, which chose between them. The resistivity is that of a lone defect in the infinite metal, to all orders in the large cell's self-consistent potential (on 3×3×3 k-points), and is averaged over its equivalent sites and orientations. One at.% is one defect for each 100 of the crystal's atoms. Between the sites, a separate search in that small cell began from the host's own relaxed interstitials, with the guest in the place of a neighbouring host atom. Up to five of its lowest new ends were further starts, and were ranked in the large cell too. One is taken if it's lower by about 0.02 eV or more. Another start between the sites, which was ranked likewise, was the lowest form of a wider search of ours, in which learned potentials proposed forms and VASP relaxed them. At the Ti site, a separate search in that small cell began with the guest in holes beside the empty site, or in the place of an unlike neighbour that had moved onto it. A few of its lowest new ends were further starts, and were ranked in the large cell too. One is taken if it's lower by about 0.02 eV or more. At the Ti site, a lower form of another sort, with the guest well off that site or a host atom off its own, is given separately, as a pair. Its gain is from the final runs, while the energies of the next lowest ends are the relaxations', so the two can differ. PBEsol, RPBE and LAK take the same structure, scaled to their own volume of the crystal. It's the cold, dilute limit, with no phonons, clusters or Kondo effect, and with no spin–orbit coupling unless that is named.", "our tests": "In our r²SCAN tests on about ten symmetric defects in six good metals, a denser mesh or a smearing of 0.04 eV changed the resistivity by at most 2%, and a cell of half the size by at most 4% (or 5% for one very weak scatterer). On 28 impurities' places, about twice as many fresh starts of the same kinds found nothing lower by more than about 0.01 eV, but other kinds of start often did. The functionals' spread is no bound on the error. Every guest between the sites also had a separate search, which began with it in a host atom's place. That found a lower form for about one in twelve, all in compounds, and their records give that form or tell of it. About half of all the guests between the sites also had a wider search in VASP, which led to a form lower than ours for about 4% of them, so some of the rest probably have one too. Where H, B, C, N, O, F, P, S, Cl or Ar stands for a host atom, it was also searched from farther off that site. That found a lower form or pair at about one site in five, as their records say. Other guests had that search only in a few roomy hosts. About 600 of the searched sites also had a wider search in VASP, which led to a still lower form or pair at about 4% of them, so some of the rest probably have one too.", "lab check": "This method passed its lab check on elemental metals. The main method differed from the measured residual resistivities of 67 solutes and vacancies, in 12 elemental metals, by 30% on average, where our limit for passing is 35%. The 6 vacancies were off by a factor of 1.6 on average (5 too high), and the 12 solutes in cobalt by a factor of 1.6 on average (11 too low). The worst was a magnetic solute, too low by a factor of 4.9 in r²SCAN, but within a quarter in three other functionals. The main method differed from 6 less certain values, among them Ru's only two, by a factor of 2.3 on average. We found no measurement for Rh, Ir or a compound.", "host": {"formula": "TiSi2", "structure": "C54", "space group": "Fddd (70)", "a, b and c in r²SCAN, Å": [4.779, 8.229, 8.523]}, "defects": [{"defect": "Cl as an extra atom that has pushed Si off its site", "the added resistivity in the dilute limit, in µΩ·cm per at.%, as a mean over directions": {"r²SCAN": 20.7, "PBEsol": 19.5, "RPBE": 20.6, "LAK": 21.3}, "the methods' range, as % of their mean": 9, "that resistivity along each axis, in r²SCAN": {"a": 17.3, "b": 22.2, "c": 22.7}, "that resistivity from the small cell, in r²SCAN": {"relaxed": 21.9}, "the relaxed defect, in r²SCAN": {"nearest atoms' distances from it, Å (and those of their sites in the perfect crystal)": ["2 Ti at 2.54 (2.58)", "2 Ti at 2.67 (2.69)", "2 Si at 2.79 (2.50)", "1 Ti at 2.82 (2.87)", "2 Si at 2.99 (2.84)"], "largest move of a host atom, Å": 3.33, "its distance from the nearest site, which is Si's, Å": 0.1, "host atoms that moved over 1 Å": ["Si by 1.23 Å, to 1.23 Å from the nearest site, which is its own", "Si by 3.33 Å, to 1.23 Å from the nearest site, which is Si's"], "swelling of the crystal at a fixed number of sites, Å³, from the stress": 22.0, "Bader charge, e": -0.79, "host atoms' median Bader charges, e": {"Ti": 1.25, "Si": -0.62}}, "search": {"starts": 6, "of which ended in this form": 1, "next lowest ends, in r²SCAN": [{"eV higher, in the large cell": 0.21, "nearest atoms": {"Ti": 5, "Si": 5}, "shortest distance, Å": 2.49}, {"eV higher, in the large cell": 1.02, "nearest atoms": {"Ti": 3, "Si": 4}, "shortest distance, Å": 2.29}, {"eV higher, in the large cell": 1.21, "nearest atoms": {"Si": 3, "Ti": 3}, "shortest distance, Å": 2.21}]}, "doubts": ["Some of these results are doubtful; see the notes after them."], "notes_on_the_results": {"doubts": ["A host atom has moved 3.33 Å from its site, so the method is less reliable for it."]}}, {"defect": "Cl bound to a vacancy on the Ti site", "the added resistivity in the dilute limit, in µΩ·cm per at.%, as a mean over directions": {"r²SCAN": 30.6, "PBEsol": 29.8, "RPBE": 30.1, "LAK": 30.6}, "the methods' range, as % of their mean": 3, "that resistivity along each axis, in r²SCAN": {"a": 29.6, "b": 31.0, "c": 31.0}, "that resistivity from the small cell, in r²SCAN": {"relaxed": 30.3, "with the host's atoms left on their sites": 19.7}, "the relaxed defect, in r²SCAN": {"nearest atoms' distances from it, Å (and those of their sites in the perfect crystal)": ["2 Si at 2.23 (1.75)", "2 Ti at 2.61 (2.60)"], "largest move of a host atom, Å": 0.53, "distance from the site's middle, Å": 1.07, "swelling of the crystal at a fixed number of sites, Å³, from the stress": 12.4, "Bader charge, e": -0.97, "host atoms' median Bader charges, e": {"Ti": 1.25, "Si": -0.62}}, "search": {"starts": 3, "of which ended in this form": 1, "next lowest ends, in r²SCAN": [{"eV higher, in the large cell": 0.09, "nearest atoms": {"Si": 5, "Ti": 1}, "shortest distance, Å": 2.29}, {"eV higher, in the small cell": 0.3, "nearest atoms": {"Si": 5, "Ti": 2}, "shortest distance, Å": 2.3}]}, "notes_on_the_results": {"doubts": ["In r²SCAN it's only metastable, since the same atoms are 0.60 eV lower as a pair: Cl on one of Si's sites, near Si on the Ti site."]}}, {"defect": "Cl on the Si site", "the added resistivity in the dilute limit, in µΩ·cm per at.%, as a mean over directions": {"r²SCAN": 10.2, "PBEsol": 9.3, "RPBE": 10.1, "LAK": 10.7}, "the methods' range, as % of their mean": 14, "that resistivity along each axis, in r²SCAN": {"a": 8.75, "b": 10.3, "c": 11.5}, "that resistivity from the small cell, in r²SCAN": {"relaxed": 10.4, "with the host's atoms left on their sites": 10.5}, "the relaxed defect, in r²SCAN": {"nearest atoms' distances from it, Å (and those of their sites in the perfect crystal)": ["2 Ti at 2.50 (2.56)", "2 Ti at 2.67 (2.72)", "1 Ti at 2.74 (2.81)", "2 Si at 2.80 (2.51)", "1 Si at 2.80 (2.64)", "2 Si at 2.94 (2.81)"], "largest move of a host atom, Å": 0.29, "swelling of the crystal at a fixed number of sites, Å³, from the stress": 3.5, "Bader charge, e": -0.83, "host atoms' median Bader charges, e": {"Ti": 1.25, "Si": -0.62}}, "search": {"starts": 2, "of which ended in this form": 2}}], "lower pairs": [{"defect": "Cl on one of Si's sites, near Si on the Ti site", "the added resistivity in the dilute limit, in µΩ·cm per at.%, as a mean over directions": {"r²SCAN": 35.5, "PBEsol": 35.2, "RPBE": 36.2, "LAK": 35.1}, "the methods' range, as % of their mean": 3, "its energy less that of Cl bound to a vacancy on the Ti site, which has the same atoms, eV": {"r²SCAN": -0.6, "PBEsol": -0.65, "RPBE": -0.54}, "that resistivity along each axis, in r²SCAN": {"a": 34.5, "b": 34.1, "c": 38.0}, "that resistivity from the small cell, in r²SCAN": {"relaxed": 35.1}, "the relaxed defect, in r²SCAN": {"nearest atoms' distances from it, Å (and those of their sites in the perfect crystal)": ["1 Ti at 2.43 (2.48)", "1 Ti at 2.62 (2.67)", "1 Ti at 2.72 (2.81)", "1 Si at 2.75 (2.49)", "1 Ti at 2.75 (2.78)", "1 Si at 2.80 (2.65)", "1 Si at 2.89 (2.75)", "1 Si at 2.93 (2.54)", "1 Si at 2.98 (2.86)"], "largest move of a host atom, Å": 2.98, "distance from the site's middle, Å": 2.63, "its distance from the nearest site, which is Si's, Å": 0.09, "host atoms that moved over 1 Å": ["Si by 2.98 Å, to 0.55 Å from the nearest site, which is Ti's"], "swelling of the crystal at a fixed number of sites, Å³, from the stress": 7.5, "Bader charge, e": -0.78, "host atoms' median Bader charges, e": {"Ti": 1.25, "Si": -0.62}}, "search": {"starts": 3, "of which ended in this form": 1}}], "where it sits": {"about": "Each place's energy over the lowest one's, in eV, with any host atom that it replaces returned to the crystal. Vibrations are left out, and this doesn't say how much dissolves. Those of the lower pairs that have a displaced host atom are left out of all this, and can be the lowest near a bound. The energies depend on the host's chemical potentials, and are given at the two outer bounds, where one of its own point defects costs nothing. A compound that forms a second phase first can stop an eV or more short of either. A functional is left out if those defects lack it, or if in it they would form by themselves. A place that is lowest at both bounds is lowest at any composition, and otherwise these don't settle it.", "at the bound that is rich in Ti": {"as an extra atom that has pushed Si off its site": {"r²SCAN": 3.0, "PBEsol": 3.28, "RPBE": 2.97}, "bound to a vacancy on the Ti site": {"r²SCAN": 5.18, "PBEsol": 5.19, "RPBE": 4.76}, "on the Si site": {"r²SCAN": 0.0, "PBEsol": 0.0, "RPBE": 0.0}}, "at the bound that is rich in Si": {"as an extra atom that has pushed Si off its site": {"r²SCAN": 1.48, "PBEsol": 1.62, "RPBE": 1.58}, "bound to a vacancy on the Ti site": {"r²SCAN": 0.0, "PBEsol": 0.0, "RPBE": 0.0}, "on the Si site": {"r²SCAN": 0.31, "PBEsol": 0.11, "RPBE": 0.29}}, "halfway between those": {"as an extra atom that has pushed Si off its site": {"r²SCAN": 2.08, "PBEsol": 2.39, "RPBE": 2.13}, "bound to a vacancy on the Ti site": {"r²SCAN": 2.43, "PBEsol": 2.54, "RPBE": 2.23}, "on the Si site": {"r²SCAN": 0.0, "PBEsol": 0.0, "RPBE": 0.0}}}, "series": ["The resistivity of Cl between the sites in conductors for wiring", "The resistivity of foreign atoms between the sites of TiSi2", "The resistivity of Cl in place of an atom in conductors for wiring", "The resistivity of foreign atoms on the Ti site of TiSi2", "The resistivity of foreign atoms on the Si site of TiSi2", "The resistivity of Cl paired with a vacancy or a displaced atom in conductors for wiring"], "structures, in r²SCAN": {"crystal": {"primitive vectors, Å": [[2.3894, 4.1146, 0.0], [-2.3894, 4.1146, 0.0], [2.3894, 0.0, 4.2614]], "atoms, Å": ["Ti 1.1947 6.172 2.1307", "Ti 0 4.1146 0", "Si 1.1947 0.7206 2.1307", "Si 1.1947 3.394 2.1307", "Si 0 1.3367 0", "Si 0 6.8926 0"], "supercell, in primitive vectors": [[2, 0, 2], [-4, 2, 2], [2, -4, -2]]}, "Cl as an extra atom that has pushed Si off its site": {"place in the crystal, Å": [0.0, 1.241, 0.0], "nearest atoms, from there": ["Cl 0 0 0", "Ti -1.184 0.858 2.081", "Ti 1.184 0.858 -2.081", "Ti 2.413 -1.139 0.008", "Ti -2.413 -1.139 -0.008", "Si -1.395 -0.598 -2.337", "Si 1.395 -0.598 2.337", "Ti 0 2.824 0", "Si 2.492 1.644 -0.005", "Si -2.492 1.644 0.005", "Si 0.95 -3.038 -0.623", "Si -0.95 -3.038 0.623", "Si -1.411 -1.694 2.383", "Si 1.411 -1.694 -2.383", "Si -1.213 2.163 -2.151", "Si 1.213 2.163 2.151", "Ti 1.2 -3.296 2.069", "Ti -1.2 -3.296 -2.069", "Si 3.65 -0.455 -2.117", "Si -3.65 -0.455 2.117", "Ti 3.591 0.813 2.139", "Ti -3.591 0.813 -2.139", "Si -1.189 3.614 2.123", "Si 1.189 3.614 -2.123", "Ti 0.019 -1.219 4.314", "Ti -0.019 -1.219 -4.314"]}, "Cl bound to a vacancy on the Ti site": {"place of the site that lost its atom, Å": [1.195, 6.172, 2.131], "nearest atoms, from there": ["Cl 0 0 1.07", "Si 1.126 -0.638 -2.012", "Si -1.126 0.638 -2.012", "Si 2.467 -1.439 -0.018", "Si -2.467 1.439 -0.018", "Si 2.529 1.425 -0.088", "Si -2.529 -1.425 -0.088", "Si -0.016 2.922 -0.052", "Si 0.016 -2.922 -0.052", "Si 1.378 1.125 2.415", "Si -1.378 -1.125 2.415", "Ti 1.169 -2.077 2.134", "Ti -1.169 2.077 2.134", "Ti 1.202 2.089 -2.142", "Ti -1.202 -2.089 -2.142", "Si -1.222 3.379 -2.148", "Si 1.222 -3.379 -2.148", "Si -3.553 0.699 2.134", "Si 3.553 -0.699 2.134", "Si 1.184 3.494 2.088", "Si -1.184 -3.494 2.088", "Si -3.616 -0.69 -2.157", "Si 3.616 0.69 -2.157", "Si 0.021 -1.318 -4.234", "Si -0.021 1.318 -4.234", "Si 0.061 -1.327 4.34", "Si -0.061 1.327 4.34"]}, "Cl on the Si site": {"place in the crystal, Å": [1.195, 0.721, 2.131], "nearest atoms, from there": ["Cl 0 0.029 0", "Ti -1.169 -0.704 2.081", "Ti 1.169 -0.704 -2.081", "Ti 2.344 1.309 0.018", "Ti -2.344 1.309 -0.018", "Ti 0 -2.715 0", "Si -1.381 0.692 -2.34", "Si 1.381 0.692 2.34", "Si 0 2.826 0", "Si 2.496 -1.524 -0.008", "Si -2.496 -1.524 0.008", "Si -1.218 -2.064 -2.154", "Si 1.218 -2.064 2.154", "Si -1.201 2.108 2.145", "Si 1.201 2.108 -2.145", "Ti -1.2 3.386 -2.13", "Ti 1.2 3.386 2.13", "Si -3.577 0.621 2.109", "Si 3.577 0.621 -2.109", "Ti 3.588 -0.712 2.144", "Ti -3.588 -0.712 -2.144", "Si -1.186 -3.5 2.122", "Si 1.186 -3.5 -2.122", "Ti -0.007 1.342 4.28", "Ti 0.007 1.342 -4.28", "Si 0 -1.438 4.258", "Si 0 -1.438 -4.258"]}, "Cl on one of Si's sites, near Si on the Ti site": {"place of the site that lost its atom, Å": [1.195, 6.172, 2.131], "nearest atoms, from there": ["Si -0.201 0.456 0.22", "Si -1.293 0.785 -2.086", "Si -1.211 -0.784 2.162", "Si 1.241 0.763 2.184", "Cl 1.257 -0.747 -2.191", "Si -2.458 -1.423 -0.059", "Si 2.498 1.385 -0.006", "Si 0.013 -2.892 -0.012", "Si -2.576 1.474 0.079", "Si 0.002 3.011 0.016", "Ti 1.165 1.971 -2.083", "Si 2.694 -1.547 0.239", "Ti -1.18 2.061 2.11", "Ti 1.176 -2.06 2.145", "Ti -1.152 -2.064 -2.166", "Si -1.201 -3.381 2.12", "Si -1.205 3.375 -2.132", "Si 1.211 3.409 2.158", "Si -3.606 -0.719 -2.15", "Si -3.618 0.707 2.17", "Si 1.212 -3.548 -2.145", "Si 3.654 -0.654 2.235", "Si 3.707 0.785 -2.161", "Si -0.02 1.311 -4.275", "Si -0.008 1.331 4.275", "Si -0.002 -1.308 4.282", "Ti 3.539 -2.027 -2.127", "Si -0.152 -1.387 -4.462", "Ti 2.37 -0.033 -4.231", "Si 2.408 -2.844 -4.295"]}}, "run_times": ["r²SCAN relaxation of the perfect crystal in our DFT code (6 atoms): 26 s on 8 vCPUs (AMD EPYC).", "r²SCAN relaxations from several starts, without symmetry, in our DFT code, 7 runs (96 to 97 atoms): 445 to 1,906 s each on 16 vCPUs (AMD EPYC, Intel Xeon).", "r²SCAN relaxation in our DFT code, 8 runs (192 to 193 atoms): 269 to 949 s each on 16 vCPUs (AMD EPYC).", "r²SCAN search for lower electronic states in our DFT code, 4 runs (96 to 97 atoms): 315 to 871 s each on 16 vCPUs (AMD EPYC, Intel Xeon).", "PBEsol stresses of the perfect crystal, for its volume, in our DFT code (6 atoms): 46 s on 8 vCPUs (AMD EPYC).", "PBEsol search for lower electronic states in our DFT code, 4 runs (96 to 97 atoms): 164 to 461 s each on 16 vCPUs (AMD EPYC, Intel Xeon).", "RPBE stresses of the perfect crystal, for its volume, in our DFT code (6 atoms): 32 s on 8 vCPUs (AMD EPYC).", "RPBE search for lower electronic states in our DFT code, 4 runs (96 to 97 atoms): 210 to 475 s each on 16 vCPUs (AMD EPYC, Intel Xeon).", "r²SCAN residual resistivity in our DFT code, 10 runs (96 to 193 atoms): 131 to 579 s each on 16 vCPUs (AMD EPYC, Intel Xeon).", "PBEsol residual resistivity in our DFT code, 4 runs (192 to 193 atoms): 259 to 551 s each on 16 vCPUs (AMD EPYC, Intel Xeon).", "RPBE residual resistivity in our DFT code, 4 runs (192 to 193 atoms): 276 to 688 s each on 16 vCPUs (AMD EPYC, Intel Xeon, Intel Xeon 6975P-C).", "LAK stresses of the perfect crystal, for its volume, in our DFT code (6 atoms): 49 s on 8 vCPUs (AMD EPYC).", "LAK residual resistivity in our DFT code, 4 runs (192 to 193 atoms): 296 to 436 s each on 16 vCPUs (AMD EPYC).", "r²SCAN single point on the perfect supercell in our DFT code, 2 runs (96 to 192 atoms): 23 to 41 s each on 16 vCPUs (AMD EPYC).", "PBEsol single point on the perfect supercell in our DFT code (192 atoms): 27 s on 16 vCPUs (AMD EPYC).", "RPBE single point on the perfect supercell in our DFT code (192 atoms): 26 s on 16 vCPUs (AMD EPYC).", "r²SCAN stresses of the perfect crystal, for its volume, in our DFT code (6 atoms): 47 s on 8 vCPUs (AMD EPYC)."]}